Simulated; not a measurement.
{"material": "amorphous SiO₂/largely crystalline HfO₂ with an oxide layer of 75% Al and 25% Li", "family": "dipole layers between amorphous silica and largely crystalline hafnia", "design": {"dopant": "Al", "codopant": "Li", "share": 25}, "added_cations_1e14_per_cm2": {"Al": 5.44, "Li": 1.81}, "method": "Learned potentials made this structure. NEP89 quenched the two films, and PET-MAD relaxed them, and then, with every mass set to 25 u, melted the middle of the stack at 5000 K, held it at 3200 K for 4.5 ps, cooled it to 1400 K in 9 ps and then to 100 K, and relaxed it. r²SCAN at 500 eV (PAW, Γ point, dipole correction) then relaxed it for up to 12 steps, towards 0.12 eV/Å. Atoms tagged 0 stayed where the potentials put them, and those tagged 2 moved as one body. The undoped stacks' and crystalline oxides' values were calculated beforehand in the DFT code, with the same PAW files. A threshold shift is the vacuum step of a blank, which is the same stack with a layer of HfO₂, less this stack's.", "check_against_measurements": "This method missed its check: for six elements, differences between mean shifts were 0.32 V off, where 0.25 was allowed and predicting no change gives 0.44. That supports a large change's direction, and not its size. The other quantities are unchecked. Measured with Al alone, in other stacks: +40 mV for each 10¹⁴/cm² (Suarez-Segovia et al., IEEE Electron Device Letters), and +0.12 V for 0.56 nm of its oxide (Zheng et al., IEEE Transactions on Electron Devices, 2022). No measured shift was compared for Li.", "limits": "There is no silicon channel, gate metal or fixed charge, and the layer was put at the interface by hand. The potentials have no explicit long-range electrostatics. PET-MAD's energies favour large dipoles more than r²SCAN's do, so it probably exaggerates differences between layers. The slab's free faces can set its gap. The melt's height is fixed by an assumed volume for each oxide, which the added thickness mostly repeats.", "note": "This is one small glass. Its step scatters from glass to glass by 0.6 to 1.2 V, depending on the layer, so only the mean of many is a prediction. A state's shares are as the DFT code divides it among the atoms, and another division would give other shares.", "zero_of_the_shifts": "The blank only adds HfO₂ to HfO₂, which should shift nothing, yet its vacuum step lies 0.26 ± 0.05 V from that of the stack with no layer, for an unknown cause. So the zero of these shifts is unsure by about that much, and those from the blank were mostly more negative than the measured ones.", "threshold_shift_of_all_cells_V": {"mean": -0.305, "standard_error": 0.081, "cells": 128, "mean_from_the_stack_with_no_layer": -0.041}, "r2SCAN": {"vacuum_step_hafnia_less_silica_eV": -1.24, "slab_gap_eV": 2.633, "highest_filled_state_shares": {"Si": 0.05, "O": 0.93, "Hf": 0.0, "Al": 0.0, "Li": 0.02}, "lowest_empty_state_shares": {"Si": 0.0, "O": 0.4, "Hf": 0.59, "Al": 0.0, "Li": 0.0}, "threshold_shift_V": 0.844, "largest_force_left_eV_per_angstrom": 0.078, "dopants": {"Al": {"effective_coordination_number": 4.22, "oxygen_bond_angstrom": 1.808, "share_of_its_oxygens_on_Si": 0.48, "share_of_its_oxygens_on_Hf": 0.57}, "Li": {"effective_coordination_number": 2.86, "oxygen_bond_angstrom": 1.972, "share_of_its_oxygens_on_Si": 0.71, "share_of_its_oxygens_on_Hf": 0.14}}, "Si_O_Si_bridges": 41, "oxygens_on_one_Si": 14, "O_O_bonds": 0}, "structure_from_the_learned_potentials": {"cell_angstrom": [10.5, 10.5, 29.0], "elements": "Si O O Si Si Si Si O O Si Si O Si O O O O O O Si O O Si O O O O Si O Si O Si O O O O O O Si O O O Si O Si O Si Si O Si O Si Si O O Si O O O O O O O Si O Si O O O O O O O O O O Hf O O O O O O Hf Hf O Hf Hf Hf Hf O Hf O O Hf Hf Hf O O O O O O Hf Hf O O O O O O O Hf O O Hf O O O O O Hf O Hf O O O O O O O Hf O Hf O Hf Hf O O O Hf O Hf Hf O O Al O Al O O Al Al Li Al Al O O O O O Li", "tags": "111001111100101010001101100110101000101010111000011100101001101101110101111211211211111112111211211121221121112122111221211122121221121121112211111111111111111111", "positions_angstrom": [[3.138, 0.314, 13.102], [9.954, 4.418, 15.863], [3.382, 7.417, 10.796], [3.596, 3.694, 6.558], [5.059, 10.08, 8.378], [5.469, 2.116, 13.271], [2.499, 6.454, 11.741], [9.567, 0.871, 12.122], [7.002, 1.657, 13.342], [0.378, 8.183, 13.102], [6.963, 6.134, 8.146], [6.933, 4.547, 8.436], [9.469, 10.014, 11.06], [4.485, 0.013, 5.168], [4.712, 4.781, 10.378], [4.47, 0.942, 7.682], [7.878, 5.491, 14.366], [0.477, 1.61, 7.825], [4.698, 9.013, 7.23], [1.615, 8.083, 7.017], [3.386, 5.389, 12.559], [10.03, 5.633, 9.31], [4.222, 6.594, 6.511], [0.032, 3.5, 11.185], [7.887, 3.399, 10.79], [10.227, 4.294, 7.167], [6.672, 10.283, 8.545], [4.156, 8.816, 11.046], [5.305, 3.498, 12.554], [5.058, 1.201, 6.165], [5.905, 5.924, 12.511], [3.952, 9.093, 5.766], [10.106, 0.05, 9.691], [4.401, 7.62, 5.23], [2.312, 8.982, 5.808], [0.42, 6.954, 6.945], [0.76, 7.856, 19.406], [8.428, 6.353, 7.443], [4.311, 3.318, 9.643], [5.656, 6.439, 7.253], [10.332, 8.79, 11.703], [4.059, 3.789, 8.106], [8.704, 4.165, 14.852], [3.258, 2.514, 10.456], [7.159, 3.215, 9.368], [4.502, 2.638, 5.714], [7.608, 0.792, 7.646], [0.862, 3.185, 7.642], [8.03, 2.126, 8.517], [7.146, 7.998, 10.941], [10.104, 7.424, 14.313], [0.524, 4.63, 10.133], [9.959, 5.845, 7.684], [2.048, 3.235, 6.542], [8.026, 9.374, 10.762], [10.395, 0.1, 8.079], [7.01, 7.09, 9.569], [1.39, 3.783, 9.069], [3.802, 5.15, 5.91], [4.252, 9.715, 9.714], [9.102, 3.293, 13.562], [8.996, 0.065, 7.217], [6.064, 0.088, 15.403], [4.816, 4.885, 11.973], [0.916, 9.347, 7.818], [7.026, 6.544, 13.456], [5.738, 2.512, 9.614], [5.685, 8.504, 11.46], [6.688, 1.162, 6.33], [1.452, 5.689, 10.856], [2.917, 7.122, 7.426], [3.185, 7.843, 15.196], [9.348, 10.047, 19.109], [1.768, 3.286, 19.144], [1.129, 0.716, 19.391], [6.87, 0.315, 23.832], [7.623, 3.343, 18.008], [0.259, 5.277, 19.013], [8.8, 6.092, 22.192], [6.76, 1.779, 18.99], [4.278, 2.065, 17.073], [10.064, 4.051, 21.451], [3.496, 7.814, 20.168], [7.942, 1.152, 15.035], [0.761, 4.006, 17.345], [8.076, 5.505, 18.074], [2.897, 1.519, 18.366], [5.979, 5.774, 18.897], [0.279, 2.442, 20.419], [5.398, 5.892, 22.702], [9.023, 7.349, 19.959], [5.787, 2.4, 20.782], [4.654, 5.417, 14.979], [3.71, 9.483, 22.66], [4.462, 8.918, 18.658], [10.424, 6.002, 20.937], [7.737, 7.67, 21.486], [4.085, 2.534, 19.694], [6.102, 9.786, 17.739], [3.541, 10.281, 17.132], [6.782, 4.893, 23.676], [1.292, 1.97, 17.025], [0.502, 7.592, 21.956], [5.63, 9.934, 22.642], [6.915, 8.862, 16.087], [5.515, 7.389, 17.116], [7.544, 2.758, 21.742], [6.232, 6.258, 20.891], [0.692, 9.527, 16.536], [6.511, 8.569, 19.844], [2.122, 2.555, 21.577], [6.662, 4.075, 19.674], [2.874, 0.626, 21.404], [6.196, 7.962, 22.812], [8.294, 0.743, 17.112], [9.595, 6.839, 18.032], [3.915, 5.43, 19.106], [6.516, 0.347, 21.025], [4.756, 4.178, 21.679], [8.37, 9.632, 14.811], [3.644, 6.623, 23.204], [3.114, 4.122, 20.603], [0.588, 9.569, 13.975], [10.301, 0.665, 17.497], [8.679, 9.349, 22.103], [10.023, 0.883, 21.547], [8.765, 8.164, 16.759], [9.035, 2.479, 23.781], [2.557, 4.473, 16.704], [1.971, 5.718, 21.17], [4.59, 1.369, 22.228], [7.362, 10.363, 19.13], [7.765, 3.156, 15.832], [8.312, 1.007, 22.663], [0.84, 6.47, 17.029], [10.381, 9.332, 20.786], [8.436, 4.134, 22.877], [9.638, 2.701, 18.565], [3.744, 0.021, 19.695], [2.946, 8.052, 17.651], [2.594, 7.75, 21.96], [1.589, 9.682, 21.708], [4.392, 3.909, 16.123], [2.167, 6.642, 18.701], [1.791, 1.211, 12.85], [4.825, 2.35, 14.778], [4.693, 7.036, 15.468], [4.527, 0.986, 12.655], [0.262, 0.762, 13.581], [7.863, 7.342, 12.299], [6.264, 7.571, 14.58], [2.512, 9.182, 16.122], [4.471, 0.8, 15.81], [1.664, 6.469, 15.196], [9.889, 8.838, 15.379], [9.071, 2.819, 11.879], [3.191, 9.486, 12.179], [5.861, 4.356, 17.352], [9.98, 1.206, 15.094], [3.186, 0.033, 14.738], [1.657, 7.257, 12.865], [1.701, 2.294, 11.16]]}, "structure_after_r2SCAN": {"cell_angstrom": [10.5, 10.5, 29.0], "elements": "Si O O Si Si Si Si O O Si Si O Si O O O O O O Si O O Si O O O O Si O Si O Si O O O O O O Si O O O Si O Si O Si Si O Si O Si Si O O Si O O O O O O O Si O Si O O O O O O O O O O Hf O O O O O O Hf Hf O Hf Hf Hf Hf O Hf O O Hf Hf Hf O O O O O O Hf Hf O O O O O O O Hf O O Hf O O O O O Hf O Hf O O O O O O O Hf O Hf O Hf Hf O O O Hf O Hf Hf O O Al O Al O O Al Al Li Al Al O O O O O Li", "tags": "111001111100101010001101100110101000101010111000011100101001101101110101111211211211111112111211211121221121112122111221211122121221121121112211111111111111111111", "positions_angstrom": [[3.294, 0.367, 13.013], [10.114, 4.454, 15.766], [3.493, 7.398, 10.788], [3.596, 3.694, 6.558], [5.059, 10.08, 8.378], [5.639, 2.139, 13.115], [2.6, 6.421, 11.703], [9.688, 0.857, 12.117], [7.177, 1.68, 13.162], [0.521, 8.198, 13.024], [6.963, 6.134, 8.146], [6.933, 4.547, 8.436], [9.553, 10.012, 11.049], [4.485, 0.013, 5.168], [4.787, 4.841, 10.314], [4.47, 0.942, 7.682], [8.039, 5.474, 14.206], [0.477, 1.61, 7.825], [4.698, 9.013, 7.23], [1.615, 8.083, 7.017], [3.478, 5.348, 12.522], [10.053, 5.654, 9.314], [4.222, 6.594, 6.511], [0.054, 3.536, 11.202], [7.936, 3.41, 10.763], [10.227, 4.294, 7.167], [6.672, 10.283, 8.545], [4.234, 8.812, 11.034], [5.508, 3.545, 12.439], [5.058, 1.201, 6.165], [5.98, 5.995, 12.431], [3.952, 9.093, 5.766], [10.154, 0.082, 9.688], [4.401, 7.62, 5.23], [2.312, 8.982, 5.808], [0.42, 6.954, 6.945], [1.023, 7.908, 19.238], [8.428, 6.353, 7.443], [4.343, 3.362, 9.641], [5.656, 6.439, 7.253], [10.443, 8.775, 11.63], [4.059, 3.789, 8.106], [8.858, 4.182, 14.774], [3.3, 2.63, 10.524], [7.172, 3.219, 9.362], [4.502, 2.638, 5.714], [7.608, 0.792, 7.646], [0.862, 3.185, 7.642], [8.03, 2.126, 8.517], [7.218, 8.029, 10.889], [10.244, 7.466, 14.247], [0.547, 4.648, 10.132], [9.959, 5.845, 7.684], [2.048, 3.235, 6.542], [8.102, 9.405, 10.742], [10.395, 0.1, 8.079], [7.033, 7.119, 9.536], [1.39, 3.783, 9.069], [3.802, 5.15, 5.91], [4.258, 9.717, 9.71], [9.232, 3.187, 13.556], [8.996, 0.065, 7.217], [6.296, 0.157, 15.251], [4.921, 4.915, 11.908], [0.916, 9.347, 7.818], [7.159, 6.548, 13.348], [5.751, 2.523, 9.621], [5.775, 8.552, 11.437], [6.688, 1.162, 6.33], [1.514, 5.694, 10.833], [2.917, 7.122, 7.426], [3.42, 7.908, 15.063], [9.61, 10.124, 18.962], [2.019, 3.366, 18.997], [1.418, 0.79, 19.256], [7.137, 0.368, 23.675], [7.885, 3.432, 17.89], [0.494, 5.337, 18.853], [9.067, 6.145, 22.034], [7.038, 1.85, 18.855], [4.562, 2.105, 16.945], [10.331, 4.104, 21.293], [3.77, 7.855, 20.021], [8.155, 1.219, 14.875], [1.007, 4.06, 17.207], [8.319, 5.591, 17.936], [3.154, 1.585, 18.218], [6.222, 5.844, 18.751], [0.553, 2.493, 20.274], [5.665, 5.945, 22.544], [9.297, 7.404, 19.809], [6.051, 2.463, 20.628], [4.908, 5.465, 14.868], [3.977, 9.536, 22.502], [4.718, 8.971, 18.524], [10.687, 6.052, 20.786], [8.004, 7.723, 21.328], [4.339, 2.583, 19.548], [6.345, 9.848, 17.582], [3.788, 10.331, 17.004], [7.049, 4.946, 23.518], [1.55, 2.034, 16.879], [0.769, 7.646, 21.798], [5.897, 9.987, 22.484], [7.142, 8.928, 15.931], [5.732, 7.437, 17.007], [7.811, 2.811, 21.585], [6.515, 6.308, 20.745], [0.923, 9.565, 16.424], [6.771, 8.622, 19.681], [2.389, 2.608, 21.419], [6.924, 4.146, 19.538], [3.141, 0.68, 21.247], [6.463, 8.015, 22.654], [8.513, 0.788, 16.966], [9.858, 6.909, 17.874], [4.172, 5.484, 18.97], [6.782, 0.4, 20.867], [5.023, 4.232, 21.521], [8.59, 9.7, 14.67], [3.91, 6.676, 23.046], [3.375, 4.176, 20.457], [0.774, 9.593, 13.868], [10.526, 0.75, 17.321], [8.946, 9.402, 21.946], [10.29, 0.936, 21.39], [8.973, 8.25, 16.648], [9.302, 2.532, 23.624], [2.825, 4.507, 16.604], [2.238, 5.771, 21.012], [4.857, 1.422, 22.071], [7.62, 10.427, 18.957], [7.902, 3.192, 15.737], [8.579, 1.06, 22.505], [1.087, 6.513, 16.862], [10.648, 9.386, 20.635], [8.703, 4.187, 22.719], [9.905, 2.752, 18.404], [4.018, 0.078, 19.546], [3.188, 8.105, 17.511], [2.86, 7.804, 21.802], [1.856, 9.735, 21.55], [4.645, 3.949, 15.994], [2.424, 6.682, 18.543], [1.95, 1.27, 12.787], [5.017, 2.386, 14.627], [4.906, 7.078, 15.37], [4.681, 1.01, 12.517], [0.448, 0.79, 13.516], [7.989, 7.329, 12.186], [6.478, 7.601, 14.479], [2.745, 9.229, 16.013], [4.702, 0.852, 15.676], [1.852, 6.593, 14.986], [10.096, 8.908, 15.281], [9.099, 2.781, 11.847], [3.283, 9.499, 12.158], [6.094, 4.417, 17.237], [10.215, 1.21, 15.06], [3.383, 0.1, 14.644], [1.791, 7.246, 12.839], [1.728, 2.351, 11.137]]}, "run_times": ["melt and quench of 2 cells with the learned potential PET-MAD, 64 runs (162 atoms): 2,732 to 5,122 s each on 4 vCPUs (AMD EPYC, Intel Xeon).", "r²SCAN relaxation, 128 runs (162 atoms): 128 to 1,038 s each on 16 vCPUs (AMD EPYC, Intel Xeon).", "HSE06 single point, 4 runs (162 atoms): 562 to 957 s each on 16 vCPUs (AMD EPYC, Intel Xeon)."]}